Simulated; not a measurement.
{"material": "amorphous Ta₀.₇Ga₀.₃O₂.₂ on GaN", "family": "amorphous insulators on GaN and silicon carbide", "design": {"channel": "GaN", "host": "Ta", "guest": "Ga", "share": 0.3, "nitrogen": 0}, "what": "one cell of amorphous Ta₀.₇Ga₀.₃O₂.₂", "formula": "Ga9Ta21O66", "method": "Quenched from the melt with the learned potential PET-MAD, which also gave the vibrations, and relaxed with its cell in r²SCAN (our DFT code). The gap with vibrations is from one snapshot, so its difference from the gap at rest is noisy. A gap is at Γ. It passes over one filled level for every 20 anions, and up to as many empty ones that are spread over fewer than ten atoms. The optical permittivity is from r²SCAN in VASP.", "check_against_measurements": {"summary": "Barriers for holes were compared with 18 photoemission values from three groups, mostly of simple oxides on GaN. A change of insulator within one group's values was 0.63 eV off, against 1.03 eV for predicting no change, but among the metal oxides alone it was hardly better than predicting no change. Barriers for electrons failed the same check (1.6 eV off, no better than no change), and oxynitrides, the interface's own dipole and the other properties are unchecked.", "properties": {"barrier for holes": {"bar": "missed, with an error in a change of 0.63 eV, where 0.5 was allowed and predicting no change gives 1.03", "least_change_taken_as_resolved": "0.65 eV"}}, "failed": {"barrier for electrons": "an error in a change of 1.63 eV, against a bar of 0.50 and 1.60 for predicting no change"}}, "known_limit": "Against 12 measured cases on GaN and SiC, ten of this method's conduction edges were within about 0.8 eV, as often high as low. MgO's was about 3 eV too low, and that of an oxide of Al and Ti 1.5 eV too high. So a change in the barrier for electrons between insulators was no better than predicting none.", "caveats": ["By our own rule, a cell is partly crystallised if its cations' strongest Bragg peak is over half a perfect crystal's. Glassy ones have 0.15 to 0.4 of it, and some lie between.", "The hybrid's gaps of these glasses can miss those of real films by about 2 eV either way. Silica's is 9.9 eV against a measured 8.9 (Afanas'ev and Stesmans, 2000), and MgO's barriers on GaN are 2.3 eV for holes and 0.1 for electrons, against a measured 1.2 and 2.8 (Supardan and colleagues, 2019)."], "quench_ps": 14.7, "partly_crystallised": false, "density_g_cm3": 6.351, "optical_permittivity_zz": 3.499, "gap_ev": {"r2scan": 4.162, "hse06": 5.282, "dielectric_dependent_pbe0": 6.392, "dielectric_dependent_pbe0_with_vibrations": 6.188}, "cations": {"Ga": {"anions_around": 4.222, "median_bond_angstrom": 1.86}, "Ta": {"anions_around": 5.619, "median_bond_angstrom": 1.951}}, "largest_force_left_ev_angstrom": 0.025, "structure_from_learned_potential": {"lattice_angstrom": [[11.293, 0.0, 0.0], [0.0, 11.293, 0.0], [0.0, 0.0, 11.293]], "sites_fractional": [["Ga", 0.4043, 0.6524, 0.3039], ["O", 0.0706, 0.8925, 0.4527], ["O", 0.3972, 0.6869, 0.1318], ["O", 0.9123, 0.4386, 0.2535], ["Ta", 0.4349, 0.7787, 0.991], ["Ta", 0.6155, 0.3943, 0.9339], ["Ta", 0.3324, 0.5275, 0.072], ["Ta", 0.0901, 0.5843, 0.6647], ["O", 0.4523, 0.5624, 0.4395], ["O", 0.784, 0.9586, 0.162], ["O", 0.8756, 0.9551, 0.7126], ["Ta", 0.6938, 0.9446, 0.0255], ["O", 0.0178, 0.7439, 0.2933], ["O", 0.4987, 0.7883, 0.3295], ["O", 0.5643, 0.0038, 0.917], ["Ta", 0.8204, 0.234, 0.9664], ["Ta", 0.4634, 0.1015, 0.0043], ["O", 0.4107, 0.5983, 0.6891], ["Ga", 0.8001, 0.5465, 0.2688], ["O", 0.1906, 0.9018, 0.1716], ["O", 0.3077, 0.1003, 0.9309], ["O", 0.7079, 0.3103, 0.0643], ["O", 0.7461, 0.1543, 0.329], ["O", 0.5287, 0.4665, 0.069], ["O", 0.0769, 0.0804, 0.6094], ["Ga", 0.0189, 0.3499, 0.8323], ["O", 0.0016, 0.4532, 0.7109], ["O", 0.5122, 0.2769, 0.2905], ["Ta", 0.5324, 0.7302, 0.677], ["Ga", 0.9806, 0.3552, 0.1409], ["Ga", 0.8614, 0.0857, 0.2258], ["O", 0.7847, 0.0727, 0.951], ["O", 0.3971, 0.6063, 0.9327], ["O", 0.1935, 0.554, 0.8111], ["Ga", 0.3475, 0.202, 0.3085], ["Ga", 0.8046, 0.2325, 0.4694], ["O", 0.5131, 0.3857, 0.5546], ["Ta", 0.3482, 0.4448, 0.5223], ["O", 0.4433, 0.8223, 0.5752], ["O", 0.2928, 0.9131, 0.4073], ["Ta", 0.1959, 0.9524, 0.0048], ["O", 0.582, 0.0655, 0.1313], ["O", 0.2072, 0.5442, 0.5524], ["O", 0.141, 0.3367, 0.1295], ["O", 0.9587, 0.621, 0.9448], ["O", 0.2038, 0.1362, 0.3648], ["Ta", 0.7425, 0.9636, 0.5898], ["O", 0.311, 0.3778, 0.6764], ["O", 0.374, 0.9312, 0.0453], ["O", 0.9072, 0.2035, 0.1227], ["O", 0.5831, 0.8137, 0.058], ["O", 0.455, 0.0697, 0.3462], ["Ta", 0.1689, 0.8317, 0.3184], ["O", 0.963, 0.2109, 0.4427], ["Ta", 0.6223, 0.4876, 0.4909], ["Ta", 0.1153, 0.6983, 0.9239], ["O", 0.313, 0.3336, 0.4141], ["O", 0.2626, 0.7967, 0.9213], ["O", 0.1823, 0.595, 0.0503], ["O", 0.7832, 0.6395, 0.1375], ["O", 0.736, 0.3158, 0.8436], ["O", 0.3495, 0.1928, 0.1372], ["O", 0.6421, 0.4998, 0.3127], ["O", 0.9389, 0.3706, 0.975], ["O", 0.1245, 0.0987, 0.0576], ["Ta", 0.8033, 0.6601, 0.9801], ["O", 0.6369, 0.6114, 0.6015], ["Ta", 0.0671, 0.0825, 0.4316], ["Ga", 0.5927, 0.1354, 0.2787], ["Ta", 0.9303, 0.7594, 0.4315], ["O", 0.5121, 0.4245, 0.8087], ["Ta", 0.0001, 0.0544, 0.7503], ["O", 0.9891, 0.0252, 0.2966], ["O", 0.7497, 0.383, 0.4958], ["O", 0.3779, 0.4914, 0.2337], ["Ta", 0.3548, 0.4825, 0.7991], ["O", 0.1102, 0.9891, 0.8493], ["O", 0.0734, 0.7248, 0.76], ["Ta", 0.4579, 0.911, 0.4262], ["O", 0.9397, 0.1995, 0.8143], ["O", 0.8107, 0.6534, 0.3909], ["O", 0.7816, 0.8201, 0.9425], ["O", 0.8329, 0.8928, 0.472], ["O", 0.5178, 0.2449, 0.9528], ["O", 0.1546, 0.2783, 0.8721], ["Ga", 0.5317, 0.4179, 0.2212], ["O", 0.7648, 0.1283, 0.5879], ["O", 0.7, 0.552, 0.9119], ["Ta", 0.2162, 0.2351, 0.0206], ["O", 0.5014, 0.7737, 0.8328], ["O", 0.0624, 0.834, 0.0013], ["O", 0.2499, 0.6915, 0.331], ["O", 0.3212, 0.3959, 0.9652], ["O", 0.6036, 0.9747, 0.4931], ["O", 0.9909, 0.6641, 0.552], ["O", 0.6629, 0.8409, 0.6768]]}, "structure_after_r2scan": {"lattice_angstrom": [[11.471, -0.139, 0.162], [-0.139, 11.016, -0.141], [0.162, -0.141, 11.351]], "sites_fractional": [["Ga", 0.3992, 0.6511, 0.3035], ["O", 0.068, 0.8958, 0.4527], ["O", 0.3863, 0.6888, 0.1321], ["O", 0.9148, 0.4353, 0.2544], ["Ta", 0.4342, 0.7825, 0.9934], ["Ta", 0.6141, 0.3944, 0.9284], ["Ta", 0.3264, 0.5241, 0.0733], ["Ta", 0.0936, 0.5794, 0.66], ["O", 0.4557, 0.5675, 0.436], ["O", 0.7766, 0.9598, 0.165], ["O", 0.8765, 0.9574, 0.7051], ["Ta", 0.6876, 0.9425, 0.0315], ["O", 0.0197, 0.733, 0.3006], ["O", 0.4953, 0.7894, 0.3288], ["O", 0.5537, 0.9878, 0.9272], ["Ta", 0.8172, 0.239, 0.9691], ["Ta", 0.4591, 0.0984, 0.0116], ["O", 0.4106, 0.5949, 0.6855], ["Ga", 0.8041, 0.544, 0.264], ["O", 0.184, 0.8972, 0.1763], ["O", 0.309, 0.0972, 0.9323], ["O", 0.7067, 0.3222, 0.065], ["O", 0.7459, 0.1633, 0.3296], ["O", 0.5231, 0.4692, 0.0618], ["O", 0.0795, 0.0869, 0.6102], ["Ga", 0.0224, 0.3479, 0.8335], ["O", 0.0071, 0.4431, 0.708], ["O", 0.5124, 0.2808, 0.2843], ["Ta", 0.5287, 0.739, 0.6756], ["Ga", 0.9869, 0.356, 0.1378], ["Ga", 0.8595, 0.0878, 0.2276], ["O", 0.771, 0.075, 0.9536], ["O", 0.3914, 0.606, 0.9343], ["O", 0.1928, 0.5409, 0.8106], ["Ga", 0.3488, 0.2007, 0.3075], ["Ga", 0.8077, 0.2426, 0.4686], ["O", 0.5204, 0.3922, 0.5472], ["Ta", 0.3571, 0.4454, 0.5248], ["O", 0.4385, 0.8301, 0.5797], ["O", 0.2943, 0.9109, 0.4096], ["Ta", 0.1896, 0.9468, 0.0092], ["O", 0.5777, 0.0667, 0.135], ["O", 0.2153, 0.5419, 0.5534], ["O", 0.1458, 0.3433, 0.1267], ["O", 0.9615, 0.6196, 0.9262], ["O", 0.2013, 0.1342, 0.3611], ["Ta", 0.7417, 0.9695, 0.5876], ["O", 0.3188, 0.3688, 0.6744], ["O", 0.3662, 0.9315, 0.0565], ["O", 0.9053, 0.2028, 0.1191], ["O", 0.5805, 0.803, 0.0627], ["O", 0.4559, 0.0749, 0.3533], ["Ta", 0.1704, 0.8291, 0.3228], ["O", 0.965, 0.2218, 0.4506], ["Ta", 0.6269, 0.4996, 0.4806], ["Ta", 0.1222, 0.6891, 0.9193], ["O", 0.3191, 0.3319, 0.4154], ["O", 0.2629, 0.7976, 0.9194], ["O", 0.179, 0.5892, 0.0474], ["O", 0.7995, 0.639, 0.1352], ["O", 0.7382, 0.3144, 0.8442], ["O", 0.348, 0.1929, 0.1382], ["O", 0.644, 0.5035, 0.3025], ["O", 0.942, 0.3751, 0.9766], ["O", 0.1242, 0.0977, 0.0641], ["Ta", 0.8114, 0.6599, 0.9777], ["O", 0.6352, 0.6258, 0.5965], ["Ta", 0.0637, 0.0887, 0.4334], ["Ga", 0.5946, 0.1406, 0.2824], ["Ta", 0.9311, 0.7524, 0.4372], ["O", 0.5128, 0.4259, 0.8082], ["Ta", 0.0036, 0.0513, 0.7512], ["O", 0.9798, 0.0303, 0.3028], ["O", 0.7511, 0.3955, 0.4884], ["O", 0.3771, 0.4887, 0.2307], ["Ta", 0.356, 0.4788, 0.7979], ["O", 0.1056, 0.9861, 0.8536], ["O", 0.0941, 0.724, 0.7546], ["Ta", 0.4577, 0.9139, 0.4295], ["O", 0.9381, 0.1954, 0.8191], ["O", 0.8083, 0.645, 0.397], ["O", 0.7821, 0.8216, 0.9463], ["O", 0.8339, 0.8887, 0.4746], ["O", 0.5217, 0.2391, 0.9509], ["O", 0.1506, 0.2689, 0.8738], ["Ga", 0.5329, 0.4216, 0.2118], ["O", 0.7623, 0.1378, 0.5859], ["O", 0.7037, 0.5529, 0.9123], ["Ta", 0.218, 0.2335, 0.0166], ["O", 0.4968, 0.7708, 0.8333], ["O", 0.063, 0.825, 0.0048], ["O", 0.2459, 0.6844, 0.3331], ["O", 0.3225, 0.3895, 0.9604], ["O", 0.6097, 0.9712, 0.4851], ["O", 0.9928, 0.6571, 0.554], ["O", 0.6522, 0.8606, 0.6833]]}, "run_times": ["r²SCAN and HSE06 on the channel's crystal in our DFT code (4 atoms): 11 s on 16 vCPUs (Intel Xeon).", "melt, quench and vibrations of the glass with PET-MAD, 6 runs (96 atoms): 1,334 to 1,470 s each on 4 vCPUs (AMD EPYC).", "r²SCAN relaxation of the glass in our DFT code, 6 runs (96 atoms): 262 to 1,346 s each on 16 vCPUs (Intel Xeon).", "levels of the glass in our DFT code, once with HSE06 and twice with dielectric-dependent PBE0, 6 runs (96 atoms): 199 to 404 s each on 16 vCPUs (AMD EPYC).", "melt and quench of the insulator on the channel with PET-MAD, 10 runs (286 atoms): 1,028 to 1,871 s each on 16 vCPUs (AMD EPYC, Intel Xeon).", "r²SCAN relaxation of the stack in our DFT code, 10 runs (376 atoms): 336 to 898 s each on 16 vCPUs (AMD EPYC, Intel Xeon)."]}